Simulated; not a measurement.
{"formula": "Pb2Cu(OH)4Cl2", "space_group": "P4mm", "property": "dielectric response", "method": {"name": "r²SCAN+rVV10 finite displacements for the vibrations and the Born charges, by forces and Berry phases, and HSE06 perturbation theory for the electronic permittivity, at 0 K, in its magnetic order", "program": "dft", "known_error": "In our tests of this method on magnetic insulators in which HSE06 gave a value, most of them with a U, the electronic permittivity was typically 5% from the measured one (12 crystals, whose mean errors reached 10%), and the static one typically 7% (15, many measured at room temperature, whose mean errors reached 21%), but no tested crystal was molecular or hydrogen-bonded."}, "notes": ["Perturbation theory here doesn't take r²SCAN with spin, so the electronic permittivity is HSE06's, on the same structure.", "Harmonic stretches of bonds to H lie several per cent above the real ones.", "r²SCAN can greatly overstate the polar distortion of a salt of Pb or Bi, and the frequencies and the static permittivity may then be well off.", "Any group that turns in the real crystal, and would add to the static permittivity, is held here in one orientation.", "The indices and the reflectance, at normal incidence, hold well below the gap and above the vibrations, and the polarisability is by Clausius and Mossotti's relation. A single permittivity is a mean over directions, and the single index and the reflectance follow from the mean electronic permittivity. The principal indices are listed lowest first, and the birefringence is their spread.", "Tensors have x along a and y in the plane of a and b, and a Born tensor is that of the atom at its site's listed position, with a row for each direction of the field. An element's sites are numbered in the structure's order.", "The listed frequencies are harmonic, at Γ and transverse, with each degenerate set given once. Stability away from Γ wasn't calculated.", "The static permittivity is for a cell that keeps its shape, so it leaves out any part from a piezoelectric strain.", "The values leave out spin–orbit coupling.", "The remaining notes are on the crystal's structure and ground state.", "r²SCAN binds monovalent Cu in oxides too weakly against divalent Cu and the metal, by about 0.1 eV for each Cu atom in our test against measurement. So it makes Cu₂O unstable against CuO and Cu, though the real one is stable. r²SCAN binds monovalent Cu in halides too weakly against divalent Cu and the metal, by 0.3 to 0.5 eV for each Cu atom in our tests against measurement. So it makes the real CuCl, CuBr and CuI unstable, and halides with less Cu too stable.", "Without a U, the gap in r²SCAN+rVV10 of a compound with moments on an open d shell can be several times too narrow.", "r²SCAN+rVV10 can choose the wrong magnetic order, or give one to a crystal that really has none."], "structure": {"cell": {"a": 5.838, "c": 5.455}, "sites": [["Pb", "2c", 0.5, 0, 0], ["Cu", "1a", 0, 0, 0.3008], ["O", "4d", 0.235, 0.235, 0.2415], ["H", "4d", 0.3, 0.3, 0.3902], ["Cl", "1a", 0, 0, 0.7623], ["Cl", "1b", 0.5, 0.5, 0.6938]], "relaxed_in": "r²SCAN+rVV10", "starting_structure": "a measured one from the Crystallography Open Database"}, "values": {"static_permittivity": 13.3, "electronic_permittivity": 3.63, "ionic_permittivity": 9.67, "refractive_index": 1.91, "principal_refractive_indices": [1.828, 1.944, 1.944], "birefringence": 0.116, "reflectance_below_the_gap": 0.097, "electronic_polarisability_Å3_per_formula_unit": 20.7, "static_permittivity_tensor": [[16.3, 0, 0], [0, 16.3, 0], [0, 0, 7.29]], "electronic_permittivity_tensor": [[3.78, 0, 0], [0, 3.78, 0], [0, 0, 3.34]], "born_charges_e": [{"site": "Pb", "mean": 3.16, "tensor": [[4.16, 0, 0], [0, 3.02, 0], [0, 0, 2.31]]}, {"site": "Cu", "mean": 1.85, "tensor": [[1.88, 0, 0], [0, 1.88, 0], [0, 0, 1.81]]}, {"site": "O", "mean": -1.7, "tensor": [[-1.81, 0.29, 0.01], [0.29, -1.81, 0.01], [-0.07, -0.07, -1.5]]}, {"site": "H", "mean": 0.45, "tensor": [[0.34, 0.22, 0.25], [0.22, 0.34, 0.25], [0.21, 0.21, 0.66]]}, {"site": "Cl1", "mean": -1.58, "tensor": [[-1.62, 0, 0], [0, -1.62, 0], [0, 0, -1.5]]}, {"site": "Cl2", "mean": -1.58, "tensor": [[-1.58, 0, 0], [0, -1.58, 0], [0, 0, -1.59]]}], "infrared_active_frequencies_cm-1": [72, 91, 108, 119, 134, 138, 184, 249, 316, 362, 449, 472, 691, 799, 879, 3597, 3626], "permittivity_that_each_adds": [1.38, 4.32, 1.46, 0.82, 0.07, 0.11, 0.31, 0.1, 0.79, 0.09, 0.07, 0.0, 0.12, 0.01, 0.01, 0.01, 0.02], "other_optical_frequencies_cm-1": [76, 189, 241, 315, 388, 628, 704, 859, 3591], "highest_polar_longitudinal_frequency_cm-1": 3652}, "measured": ["The measured refractive index is 1.85, for visible light polarised along c (quoted by the Handbook of Mineralogy).", "The measured refractive index is 1.98, for visible light polarised in the basal plane (quoted by the Handbook of Mineralogy).", "An index that is measured with visible or near-infrared light lies above its long-wavelength limit, and the more so the nearer the light is to the gap.", "Measured: highest zone-centre phonon 3525 cm⁻¹ (Raman microprobe at 633 nm).", "Measured: refractive index 1.98 (diaboleite, single crystal)."], "ground_state": {"method": "r²SCAN+rVV10", "program": "dft", "energy_above_hull_meV_per_atom": 5, "magnetic_order": "antiferromagnetic"}, "notes_on_the_results": {"notes": ["Of the 9.67 that the ions add to the mean permittivity, 4.32 comes from the vibration at 91 cm⁻¹ (kinetic energy 76% Cl and 19% Pb), 1.46 from that at 108 cm⁻¹ (80% Cl and 17% Pb) and 1.38 from that at 72 cm⁻¹ (79% Pb). The polar vibrations' mean frequency, weighted by what each adds and taken over inverse squares, is 98 cm⁻¹.", "The lowest optical vibration's kinetic energy is 79% Pb, and the highest one's 94% H.", "For comparison, the crystal was relaxed again and calculated wholly in PBEsol, with a U of 7 eV on Cu, without dispersion forces. Its volume there is 0.1% larger. Its gap on the k-mesh is then 1.92 eV. That gives a mean electronic permittivity of 4.15 and a static one of 14.5, with the lowest vibration at 69 cm⁻¹. That relaxation, and any run in PBEsol with phonons or Berry phases, count in this record's times, but not in its values."]}, "run_times": {"this_property": ["r²SCAN+rVV10 finite-difference Γ-point phonons with their ground state (26 atoms, 75 k-points, spin-polarised): 5.5 min on 16 vCPUs (AMD EPYC).", "r²SCAN+rVV10 single point with Berry-phase polarisation, 21 runs (26 atoms, 4×4×4 k-mesh, spin-polarised): 12 to 33 s each on 16 vCPUs (AMD EPYC), summing to 7.6 min.", "HSE06 single point (26 atoms, 16 k-points, spin-polarised): 38 s on 16 vCPUs (AMD EPYC).", "HSE06 DFPT permittivity and Born charges with their ground state (26 atoms, 16 k-points, further k-points of its own for the field's response, spin-polarised): 4.3 min on 32 vCPUs (AMD EPYC).", "PBEsol+U single point, 2 runs (26 atoms, 3×3×3 k-mesh, spin-polarised): 12 to 14 s each on 4 vCPUs (AMD EPYC).", "PBEsol+U search for the lowest filling of the orbitals (26 atoms, 2×2×2 k-mesh, spin-polarised, light settings): 12 s on 4 vCPUs (AMD EPYC).", "PBEsol+U relaxation, 2 runs (26 atoms, spin-polarised): 14 s (5×5×5 k-mesh, 2 steps) and 17 s (3×3×3 k-mesh, 8 steps) on 16 vCPUs (AMD EPYC).", "PBEsol+U single point with band energies, 2 runs (26 atoms, 5×5×5 k-mesh, spin-polarised): 15 s (bands at 8 k-points) and 19 s (bands at 31 k-points) on 16 vCPUs (AMD EPYC).", "PBEsol+U DFPT Γ-point phonons, permittivity and Born charges with their ground state (26 atoms, 75 k-points, further k-points of its own for the field's response, spin-polarised): 2.4 min on 16 vCPUs (AMD EPYC).", "Together these used 6.9 vCPU-hours."]}}